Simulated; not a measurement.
{"formula": "Sr2GaAsSe5", "space_group": "Cmc2_1", "property": "electric field gradients and quadrupole couplings", "method": {"name": "r²SCAN+rVV10", "program": "dft", "known_error": "In our tests on 74 crystals, 83 quadrupole couplings of various elements lay typically 10% from the measured ones, and within 25% four times in five, though small ones can be far off."}, "notes": ["The gradients are for atoms at rest. Vzz is the tensor's principal value of largest size. A coupling is the size of eQVzz/h, for the isotope's tabulated quadrupole moment Q (Stone, IAEA, INDC(NDS)-0833, 2021). A site's number counts its element's sites in the structure's order.", "The remaining notes are on the crystal's structure and ground state.", "The gap in r²SCAN+rVV10 is typically 20 to 30% too narrow, by our tests."], "caution": "Some of these results are doubtful; see the notes after them.", "values": {"sites": {"Sr1": {"Vzz_1e21_V_per_m2": -4.41, "asymmetry": 0.25, "isotope": "87Sr", "quadrupole_coupling_size_MHz": 32.5, "highest_NQR_line_MHz": 5.39}, "Sr2": {"Vzz_1e21_V_per_m2": -2.06, "asymmetry": 0.68, "isotope": "87Sr", "quadrupole_coupling_size_MHz": 15.2, "highest_NQR_line_MHz": 2.44}, "Ga": {"Vzz_1e21_V_per_m2": -2.58, "asymmetry": 0.74, "isotope": "69Ga", "quadrupole_coupling_size_MHz": 10.7, "highest_NQR_line_MHz": 5.8}, "As": {"Vzz_1e21_V_per_m2": -8.9, "asymmetry": 0.17, "Vzz_axis": "along b (towards a neighbouring Se)", "isotope": "75As", "quadrupole_coupling_size_MHz": 66.9, "highest_NQR_line_MHz": 33.6}, "Se1": {"Vzz_1e21_V_per_m2": 21.4, "asymmetry": 0.93}, "Se2": {"Vzz_1e21_V_per_m2": -25.9, "asymmetry": 0.46}, "Se3": {"Vzz_1e21_V_per_m2": 5.97, "asymmetry": 0.08}, "Se4": {"Vzz_1e21_V_per_m2": 34.2, "asymmetry": 0.22}, "Se5": {"Vzz_1e21_V_per_m2": 21.1, "asymmetry": 0.21}}}, "structure": {"cell": {"a": 4.032, "b": 18.259, "c": 12.515}, "sites": [["Sr", "4a", 0, 0.1116, 0], ["Sr", "4a", 0, 0.1283, 0.378], ["Ga", "4a", 0, 0.4358, 0.2418], ["As", "4a", 0, 0.2183, 0.661], ["Se", "4a", 0, 0.0453, 0.6333], ["Se", "4a", 0, 0.2804, 0.0209], ["Se", "4a", 0, 0.3115, 0.3142], ["Se", "4a", 0, 0.3507, 0.6861], ["Se", "4a", 0, 0.4981, 0.905]], "relaxed_in": "r²SCAN+rVV10", "starting_structure": "a calculated one from the Alexandria database"}, "ground_state": {"method": "r²SCAN+rVV10", "program": "dft", "energy_above_hull_meV_per_atom": 16, "magnetic_order": "none"}, "notes_on_the_results": {"notes": ["By Löwdin's projections, As's p orbital along the axis of Vzz holds 0.91 electrons, and the two across it 0.86 each on average. These counts move charge from anions to cations, so they compare only between sites with like neighbours, and to about 0.03 electron. In our tests an imbalance of under 0.2 electron followed the gradient poorly.", "Where the asymmetry is near 1, Vzz's sign and axis say little."]}, "run_times": {"this_property": ["r²SCAN+rVV10 single point with electric field gradients (18 atoms, 80 k-points): 18 s on 16 vCPUs (AMD EPYC).", "r²SCAN+rVV10 single point (18 atoms, 80 k-points): 30 s on 16 vCPUs (AMD EPYC).", "Together these used 13 vCPU-minutes."]}}